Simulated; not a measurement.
{"formula": "SbP2", "space_group": "C2/m", "property": "relaxed structure and formation energy", "method": {"name": "r²SCAN+rVV10", "program": "dft", "known_error": "On layered crystals in our tests, it missed measured formation enthalpies by 0.08 eV per atom and volumes by 1.9% on average. Its competing phases and elements may have used any of our builds. Put on one zero, their energies agreed within 0.13 meV per atom in nine of ten, but about one magnetic run in fifty ended in another state."}, "notes": ["The values with spin–orbit coupling rest on a further run, with no atom moved. All the others leave it out.", "The hull is built from a list of measured and predicted phases of these elements, in the same method. Most of those were relaxed by a learned potential and then loosely by DFT, which in a few left the potential's cell as it was.", "The states at the Fermi level are averaged over about 0.1 eV.", "A label such as P1 counts that element's sites, in the structure's order."], "values": {"formation_energy_eV_per_atom": 0.115, "energy_above_hull_meV_per_atom": 115, "cohesive_energy_eV_per_atom": 3.18, "band_gap_eV": 0.0, "states_at_fermi_level_per_eV_per_atom": 0.34, "unenhanced_sommerfeld_coefficient_mJ_per_K2_per_mol_of_atoms": 0.81, "density_g_per_cm3": 4.31, "volume_Å3_per_atom": 23.61, "magnetic_order": "none", "formation_energy_with_spin_orbit_eV_per_atom": 0.116, "band_gap_with_spin_orbit_eV": 0.0, "states_at_fermi_level_with_spin_orbit_per_eV_per_atom": 0.35, "dimensions_of_bonding": 2, "is_polar": false, "nearest_neighbours_Å": {"P–P": 2.21, "Sb–P": 2.62}, "neighbours": {"Sb": "1 P at 2.62 Å and 2 Sb at 3.05 Å [1 more P at 3.38 Å]", "P1": "2 P at 2.21 Å (95° apart) and 1 Sb at 2.62 Å", "P2": "3 P (2 at 2.21 and 1 at 2.24 Å)"}, "lowest_mixture_of_other_formulas": [{"formula": "P", "share_of_atoms": 0.667}, {"formula": "Sb", "share_of_atoms": 0.333}], "energy_above_that_mixture_meV_per_atom": 115}, "structure": {"cell": {"a": 15.165, "b": 3.27, "c": 5.969, "beta": 106.86}, "sites": [["Sb", "4i", 0.1624, 0, 0.468], ["P", "4i", 0.142, 0, 0.0167], ["P", "4i", 0.4566, 0, 0.1232]], "relaxed_in": "r²SCAN+rVV10", "before_relaxation": {"source": "a calculated one from the Alexandria database", "space_group": "C2/m", "cell": {"a": 15.323, "b": 3.222, "c": 6.019, "beta": 106.93}, "sites": [["Sb", "4i", 0.1545, 0, 0.4578], ["P", "4i", 0.14, 0, 0.0054], ["P", "4i", 0.4601, 0, 0.1309]]}}, "notes_on_the_results": {"notes": ["DFT reaches this structure both by itself and after a learned potential has taken the relaxation's first steps. No distortion of lower symmetry was looked for, except any that an order of spins or orbitals brings, so the crystal may be unstable against one.", "The strongest bonds, judged by their lengths, form layers, and the shortest contact between those is Sb–P at 3.38 Å.", "The formation energy is relative to rhombohedral Sb and black P (measured enthalpies usually start from red P or else from white P, which lies higher).", "Another structure of this formula, one from Alexandria in space group C2/m too but with its atoms arranged differently, lies 62 meV per atom below the crystal. That structure has a formation energy of 0.053 eV per atom and 24.6 Å³ per atom, and is listed with 6 atoms in its primitive cell. On its own mesh of k-points, that structure's gap is zero in r²SCAN+rVV10.", "No moments survive from a start with parallel spins."]}, "run_times": {"relaxation_and_ground_state": ["The learned potential PET-MAD, first guess at the structure, which DFT may not use (6 atoms): 12 s on 4 vCPUs (AMD EPYC).", "r²SCAN+rVV10 single point, 3 runs (6 atoms): from 12 s (240 k-points, light settings) to 14 s (60 k-points, spin-polarised) on 4 vCPUs (Intel Xeon), summing to 39 s.", "r²SCAN+rVV10 single point (6 atoms, 240 k-points, spin-polarised, light settings): 4 s on 16 vCPUs (AMD EPYC).", "r²SCAN+rVV10 relaxation, 5 runs (6 atoms): from 7 s (135 k-points, 7 steps) to 28 s (756 k-points, 9 steps) on 16 vCPUs, summing to 66 s.", "r²SCAN+rVV10 single point with band energies (6 atoms, 336 k-points, bands at 463 k-points): 9 s on 16 vCPUs (Intel Xeon).", "r²SCAN+rVV10 single point with density of states (6 atoms, 135 k-points, 1,080-point k-mesh for the density of states): 6 s on 16 vCPUs (Intel Xeon).", "r²SCAN+rVV10+SOC single point with density of states (6 atoms, 135 k-points, 1,080-point k-mesh for the density of states): 16 s on 16 vCPUs (Intel Xeon).", "Together these used 30 vCPU-minutes."]}}